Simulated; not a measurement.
{"formula": "Hf3GeN2", "space_group": "P6_3/mmc", "property": "phonon spectrum", "method": {"name": "harmonic phonons by finite displacements in r²SCAN", "program": "The DFT code for the forces and phonopy 4.13 for the interpolation, with our own scripts for the force constants and sums", "known_error": "In our tests on crystals that r²SCAN makes metals without moments, the entropy at 298 K was typically 2% from the measured one and at worst 13% too low (13 crystals), the highest optical frequency at Γ, without any longitudinal shift, typically 4% and at worst 14% (14), and the zone's boundary wasn't tested."}, "notes": ["The force constants are from frozen waves at 8 distinct wavevectors, on a superlattice that is at least 12 Å across.", "The electrons are smeared by 0.15 eV, which weakens any anomaly that comes from the Fermi surface.", "The sums over the modes are given whether or not the crystal survives to each temperature, and leave out anharmonicity, thermal expansion and the electrons' part.", "The k-points can move a metal's low modes far: in our tests a denser mesh raised one by half in one metal, and made a large imaginary one real in another.", "An instability that the Fermi surface causes between the calculated wavevectors could be missed, as could a weak one to a uniform strain.", "The Debye temperature is that of a Debye spectrum with the same mean frequency, and can lie far from the usual one, which rests on the sound waves.", "The dispersion's lines are in the reciprocal axes of the conventional cell, and run from Γ up to the wave that doubles the primitive cell. A point with * is interpolated, which is least sure for the lowest branches, and can make a real mode imaginary.", "The values leave out spin–orbit coupling."], "structure": {"cell": {"a": 3.182, "c": 19.034}, "sites": [["Hf", "2a", 0, 0, 0], ["Hf", "4f", "1/3", "2/3", 0.138], ["Ge", "2b", 0, 0, 0.25], ["N", "4f", "1/3", "2/3", 0.5673]], "relaxed_in": "r²SCAN", "starting_structure": "a calculated one from the Open Quantum Materials Database"}, "values": {"has_imaginary_modes": false, "highest_frequency_cm-1": 538, "optical_frequencies_at_gamma_cm-1": [46, 46, 65, 65, 74, 92, 92, 93, 93, 100, 100, 101, 111, 111, 113, 113, 152, 161, 175, 243, 252, 486, 486, 487, 487, 495, 497, 502, 509, 526, 526, 529, 529], "frequencies_at_zone_boundary_cm-1": {"A": [27, 27, 27, 27, 43, 43, 78, 78, 78, 78, 99, 99, 99, 99, 112, 112, 112, 112, 129, 129, 170, 170, 246, 246, 486, 486, 486, 486, 495, 495, 506, 506, 527, 527, 527, 527], "M": [90, 92, 96, 97, 114, 116, 118, 126, 127, 135, 143, 144, 145, 148, 156, 158, 162, 162, 184, 189, 191, 194, 232, 233, 476, 480, 497, 500, 505, 506, 506, 508, 527, 529, 534, 535], "L": [90, 90, 97, 97, 115, 115, 120, 120, 132, 132, 144, 144, 146, 146, 159, 159, 160, 160, 186, 186, 194, 194, 233, 233, 478, 478, 499, 499, 505, 505, 508, 508, 528, 528, 534, 534]}, "dispersion_cm-1": {"(ζ, 0, 0)": {"ζ = 0": [0, 0, 0, 46, 46, 65, 65, 74, 92, 92, 93, 93, 100, 100, 101, 111, 111, 113, 113, 152, 161, 175, 243, 252, 486, 486, 487, 487, 495, 497, 502, 509, 526, 526, 529, 529], "ζ = 1/4": [64, 68, 72, 91, 92, 96, 105, 106, 108, 110, 115, 127, 128, 128, 131, 135, 136, 152, 155, 163, 172, 176, 239, 242, 475, 476, 483, 487, 494, 494, 510, 514, 518, 518, 536, 536], "ζ = 1/2": [90, 92, 96, 97, 114, 116, 118, 126, 127, 135, 143, 144, 145, 148, 156, 158, 162, 162, 184, 189, 191, 194, 232, 233, 476, 480, 497, 500, 505, 506, 506, 508, 527, 529, 534, 535]}, "(ζ, ζ, 0)": {"ζ = 0": [0, 0, 0, 46, 46, 65, 65, 74, 92, 92, 93, 93, 100, 100, 101, 111, 111, 113, 113, 152, 161, 175, 243, 252, 486, 486, 487, 487, 495, 497, 502, 509, 526, 526, 529, 529], "ζ = 1/3*": [85, 85, 89, 89, 104, 104, 127, 135, 138, 144, 144, 146, 158, 158, 167, 167, 174, 174, 179, 179, 185, 185, 225, 226, 483, 485, 495, 495, 496, 496, 521, 531, 535, 535, 537, 537], "ζ = 1/2": [90, 92, 96, 97, 114, 116, 118, 126, 127, 135, 143, 144, 145, 148, 156, 158, 162, 162, 184, 189, 191, 194, 232, 233, 476, 480, 497, 500, 505, 506, 506, 508, 527, 529, 534, 535]}, "(0, 0, ζ)": {"ζ = 0": [0, 0, 0, 46, 46, 65, 65, 74, 92, 92, 93, 93, 100, 100, 101, 111, 111, 113, 113, 152, 161, 175, 243, 252, 486, 486, 487, 487, 495, 497, 502, 509, 526, 526, 529, 529], "ζ = 1/4*": [14, 14, 21, 39, 39, 63, 70, 70, 86, 86, 96, 96, 100, 100, 111, 111, 112, 113, 113, 143, 165, 173, 243, 250, 486, 486, 487, 487, 495, 496, 503, 508, 527, 527, 528, 528], "ζ = 1/2": [27, 27, 27, 27, 43, 43, 78, 78, 78, 78, 99, 99, 99, 99, 112, 112, 112, 112, 129, 129, 170, 170, 246, 246, 486, 486, 486, 486, 495, 495, 506, 506, 527, 527, 527, 527]}}, "density_of_states": {"bin_width_cm-1": 40, "percent_of_modes": [1, 5, 19, 23, 13, 4, 1, 0, 0, 0, 0, 3, 20, 10]}, "mean_frequency_cm-1": 260, "mean_frequency_by_element_cm-1": {"Hf": 138, "Ge": 146, "N": 501}, "debye_temperature_of_the_mean_frequency_K": 500, "widest_gap_cm-1": 223, "branch_groups": [{"branches": 22, "range_cm-1": [0, 194], "kinetic_energy_percent": {"Hf": 80, "Ge": 20}}, {"branches": 2, "range_cm-1": [225, 252], "kinetic_energy_percent": {"Ge": 84, "Hf": 15}}, {"branches": 12, "range_cm-1": [475, 538], "kinetic_energy_percent": {"N": 98}}], "zero_point_energy_meV_per_atom": 48.4, "vibrational_free_energy_meV_per_atom": {"50 K": 48, "100 K": 45, "200 K": 30, "298 K": 6, "600 K": -107, "1000 K": -315}, "vibrational_entropy_J_per_K_mol_atoms": {"50 K": 2.6, "100 K": 9.0, "200 K": 19.6, "298 K": 27.5, "600 K": 43.4, "1000 K": 55.7}, "isochoric_heat_capacity_J_per_K_mol_atoms": {"50 K": 5.9, "100 K": 12.3, "200 K": 18.3, "298 K": 21.1, "600 K": 23.8, "1000 K": 24.5}, "isochoric_specific_heat_at_298_K_J_per_g_K": 0.199, "mean_on_site_force_constant_N_per_m": {"Hf": 228, "Ge": 110, "N": 209}, "rms_displacement_along_one_axis_at_298_K_Å": {"Hf": 0.058, "Ge": 0.096, "N": 0.064}, "rms_displacement_along_one_axis_at_0_K_Å": {"Hf": 0.028, "Ge": 0.045, "N": 0.05}, "rms_displacement_by_axis_at_298_K_Å": {"Hf": {"c": 0.06, "perpendicular to c": 0.057}, "Ge": {"c": 0.057, "perpendicular to c": 0.111}, "N": {"c": 0.067, "perpendicular to c": 0.063}}}, "ground_state": {"method": "r²SCAN", "program": "dft", "energy_above_hull_meV_per_atom": 97, "magnetic_order": "none"}, "notes_on_the_results": {"notes": ["The zone's boundary is listed only where a wave doubles the cell. The softest mode there has 86% of its kinetic energy on Hf, and moves the atoms mostly perpendicular to c."]}, "run_times": {"this_property": ["r²SCAN single point (12 atoms, 1,024 k-points): 1.7 min on 4 vCPUs (Intel Xeon).", "r²SCAN single point, 47 runs: from 88 s (12 atoms, 1,024 k-points) to 15 min (48 atoms, 256 k-points) on 16 vCPUs, summing to 5.6 h.", "phonopy, phonon spectrum and thermal properties from given force constants (12 atoms): 2 s on 4 vCPUs (AMD EPYC).", "phonopy, phonon density of states from given force constants (12 atoms): 2 s on 4 vCPUs (AMD EPYC).", "phonopy, phonon dispersion from given force constants (12 atoms): 2 s on 4 vCPUs (AMD EPYC).", "Together these used 89 vCPU-hours."]}}